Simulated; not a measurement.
{"formula": "Ce2HfSe5", "space_group": "Pnma", "property": "Bader charges", "method": {"name": "r²SCAN, with Bader's analysis of the density", "program": "our DFT code", "known_error": "In our tests on over 100 crystals, our DFT code's and VASP's mean charges of an element differed by 0.01 e in the median, and by about 0.3 e at most, in perchlorates, where our DFT code's match a calculation with all the electrons."}, "notes": ["Sites are numbered by element in the order of the structure's list, and are given only where an element's atoms differ by 0.05 e or more.", "A Bader charge is not an oxidation state: in a salt it's usually smaller, and in an alloy it also counts how the atoms share the space.", "Our own script averages the atoms' charges, and gives any maximum of the density on a bond between two like atoms of a non-metal or metalloid to those atoms.", "The values leave out spin–orbit coupling.", "The remaining notes are on the crystal's structure and ground state.", "r²SCAN leaves the 4f electron of trivalent Ce at the Fermi level, which can make an insulator a metal. A partly filled 4f shell has several states in r²SCAN, and a calculation can end in one that is up to 0.1 eV per atom above the lowest.", "Beside the open 4f shell of trivalent Ce, Eu or Yb, the gap in r²SCAN usually opens at the 4f levels, and was 4 to 8 times too narrow in our tests on five oxides.", "r²SCAN can choose the wrong magnetic order, or give one to a crystal that really has none."], "caution": "The crystal's structure or ground state is in some doubt; see the notes after the results.", "structure": {"cell": {"a": 12.106, "b": 8.416, "c": 7.745}, "sites": [["Ce", "8d", 0.1753, 0.0009, 0.0409], ["Hf", "4c", 0.4924, 0.25, 0.0747], ["Se", "4c", 0.2063, 0.25, 0.3277], ["Se", "4c", 0.3148, 0.25, 0.8502], ["Se", "4c", 0.4941, 0.25, 0.4439], ["Se", "8d", 0.0808, 0.0362, 0.6696]], "relaxed_in": "r²SCAN", "starting_structure": "a calculated one from the Materials Project"}, "values": {"mean_charges_e": {"Ce": 1.81, "Hf": 2.1, "Se": -1.14}, "charges_of_unlike_sites_e": {"Se1": -1.18, "Se2": -1.19, "Se3": -1.14, "Se4": -1.1}, "mean_basin_volumes_Å3": {"Ce": 20.4, "Hf": 13.5, "Se": 28.6}}, "ground_state": {"method": "r²SCAN", "program": "our DFT code", "energy_above_hull_meV_per_atom": 0, "magnetic_order": "ferromagnetic", "kind_of_order_is_decided_in_this_method": false}, "notes_on_the_results": {"notes": ["The remaining notes are on the crystal's structure and ground state.", "The magnetic order is undecided, since the lowest states are too close to rank with confidence.", "The gap depends on the order: in r²SCAN and on the same k-points, another state, with a net moment of 1.0 μB per formula unit, has a gap that is 0.07 eV wider."]}, "run_times": {"this_property": ["Our DFT code, r²SCAN single point with Bader charges, with its SCF unconverged (32 atoms, 64 k-points, spin-polarised): 16 min on 16 vCPUs (Intel Xeon).", "Our DFT code, r²SCAN single point with Bader charges (32 atoms, 64 k-points, spin-polarised): 26 min on 32 vCPUs (Intel Xeon).", "Together these used 18 vCPU-hours."]}}